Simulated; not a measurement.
{"formula": "Rb(O2)F2", "space_group": "P-1", "property": "magnetic ground state among collinear orders", "method": {"name": "r²SCAN+rVV10", "program": "dft", "known_error": "On insulators without a U in our tests, it told rightly whether a magnet has a net moment or is an antiferromagnet in 124 of 135, missed measured ordered moments by 0.4 μB on average, and gave an order to 9 of 22 that really have none. Its competing phases and elements may have used any of our builds. Put on one zero, their energies agreed within 0.13 meV per atom in nine of ten, but about one magnetic run in fifty ended in another state."}, "notes": ["The moments are spins alone, and a site's is that within a sphere whose radius is about 0.4 of its atom's shortest bond.", "Where the moments lie on non-metals, the gap in r²SCAN+rVV10 can be far narrower than a hybrid functional's."], "caution": "Some of these results are doubtful; see the notes after them.", "structure": {"cell": {"a": 3.919, "b": 4.027, "c": 6.145, "alpha": 79.29, "beta": 76.53, "gamma": 65.81}, "sites": [["Rb", "1a", 0, 0, 0], ["O", "2i", 0.4968, 0.6437, 0.5049], ["F", "2i", 0.2694, 0.3163, 0.2393]], "relaxed_in": "r²SCAN+rVV10", "starting_structure": "a calculated one from the Alexandria database"}, "values": {"magnetic_order": "antiferromagnetic", "kind_of_order_is_decided_in_this_method": false, "net_moment_μB_per_formula_unit": 0.0, "site_moments_μB": {"O": [0.31, -0.31], "F": [0.07, -0.07]}, "list_of_orders": [{"order": "spins opposed in all of the O–O pairs at 3.07 Å, none at 5.48 Å and none at 6.29 Å", "energy_meV_per_magnetic_atom": -1.2}, {"order": "spins opposed in all of the O–O pairs at 3.07 Å, none at 5.48 Å and all at 6.29 Å", "energy_meV_per_magnetic_atom": -1.1}, {"order": "the ground state's order (spins opposed in half of the O–O pairs at 3.07 Å, all at 5.48 Å and none at 6.29 Å)", "energy_meV_per_magnetic_atom": -0.7}, {"order": "spins opposed in half of the O–O pairs at 3.07 Å, all at 5.48 Å and all at 6.29 Å", "energy_meV_per_magnetic_atom": -0.6}, {"order": "parallel spins", "energy_meV_per_magnetic_atom": 0}]}, "ground_state": {"method": "r²SCAN+rVV10", "program": "dft", "energy_above_hull_meV_per_atom": 65}, "notes_on_the_results": {"notes": ["By their coarse meshes of k-points, the list's energies can be several meV off.", "The crystal's relaxation began in space group C2/m with 5 atoms in the primitive cell, and didn't keep that symmetry.", "Started from a learned potential's guess instead, DFT relaxes the crystal into another form, with space group C2/m and 14.60 Å³ per atom, which is 14 meV per atom lower, and which the energy above the hull doesn't count. That form is antiferromagnetic, with moments of up to 0.32 μB within atomic spheres.", "The magnetic order is undecided, since the lowest states are too close to rank with confidence. One of them has a net moment of 1.0 μB per formula unit, and the values are for another. Spins are parallel out to 2.87 Å, and opposed in all of the O–O pairs at 3.62 Å and in all at 3.78 Å. The spins form alternating (100) layers, 3.5 Å apart.", "This is the lowest state found from 12 collinear starts. The list's distances and energies, per O, are from rougher runs with fewer k-points, on the structure to which parallel spins first relaxed. With the two compared states relaxed and with the full k-points, this state lies 0.3 meV per O below parallel spins. The order that is lowest in the list ends 13.2 meV per O above this one. It seems to lack the change of structure that this one has. So that difference may be no coupling of the spins, and the pattern of the opposed spins is in doubt. The gap depends on the order: in r²SCAN+rVV10 and on the same k-points, another state, with a net moment of 1.0 μB per formula unit, has a gap that is 0.14 eV narrower. The list leaves out further states, from −0.5 up.", "Parallel spins gain 14.2 meV per O by a distortion that changes the crystal's symmetry, to which an opposed order led, and the comparison allows for that."]}}